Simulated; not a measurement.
{"formula": "Fe3NiAs8", "space_group": "P2/m", "property": "plasma frequency and Fermi velocity", "method": {"name": "r²SCAN", "program": "The DFT code and BoltzTraP2 26.3.1", "known_error": "In our tests on 28 metals, its plasma frequencies missed the measured ones by 13% in the median and were mostly too high, most of all in the magnets Fe and FeSn, at 1.7 and 2.6 times the measured."}, "notes": ["BoltzTraP2 interpolated the bands from 784 irreducible k-points. The sums over the Fermi surface are at 300 K, without spin–orbit coupling. The plasma frequency is Drude's, unscreened. All electrons are taken to have one mean free path λ, which isn't calculated. Correlations that make electrons heavier are left out.", "These are the figures of the magnetic order that is given, and can change much with that order.", "The remaining notes are on the crystal's structure and ground state.", "r²SCAN puts the magnetic metals Cr, Fe and Co too low in energy beside many of their compounds, so one that has been made can seem unstable, most of all where that element is among its competing phases.", "r²SCAN can give a metal moments that are too large, or that the real one lacks, and can choose the wrong order."], "caution": "The crystal's structure or ground state is in some doubt; see the notes after the results.", "structure": {"cell": {"a": 5.187, "b": 3.019, "c": 11.913, "beta": 90.11}, "sites": [["Fe", "1a", 0, 0, 0], ["Fe", "2n", 0.4986, 0.5, 0.7479], ["Ni", "1c", 0, 0, 0.5], ["As", "2m", 0.1835, 0, 0.3148], ["As", "2m", 0.1866, 0, 0.8168], ["As", "2n", 0.3198, 0.5, 0.0691], ["As", "2n", 0.3214, 0.5, 0.5691]], "relaxed_in": "r²SCAN", "starting_structure": "a calculated one from the Materials Project"}, "values": {"plasma_frequency_eV": 2.53, "rms_fermi_velocity_1e5_m_per_s": 4.23, "resistivity_times_mean_free_path_1e-16_ohm_m2": 33.6, "lowest_plasma_frequency_eV": 1.18, "highest_plasma_frequency_eV": 3.97, "resistivity_times_mean_free_path_along_best_axis_1e-16_ohm_m2": 13.8, "resistivity_times_mean_free_path_along_worst_axis_1e-16_ohm_m2": 160, "spin_polarisation_of_current_percent": 25}, "ground_state": {"method": "r²SCAN", "program": "dft", "energy_above_hull_meV_per_atom": 3, "magnetic_order": "ferrimagnetic", "kind_of_order_is_decided_in_this_method": false}, "notes_on_the_results": {"notes": ["The plasma frequency is 3.97 eV along b, 1.44 at 23° from the normal to the bc plane and 1.18 along [10−1], with a root mean square of 2.53.", "The resistivity times λ is 13.8 × 10⁻¹⁶ Ω m² along b, 95.7 at 14° from the normal to the bc plane and 160 at 14° from c, with a harmonic mean of 33.6.", "The mean plasma frequency is 2.00 eV for the spin of the positive moments and 1.55 eV for the spin of the negative moments, which add in squares. In these sums the two spins have 0.16 and 0.05 states per eV and atom, with root-mean-square velocities of 3.87 and 5.15 × 10⁵ m/s. With one relaxation time, the current's spin polarisation is 25%, in favour of the spin of the positive moments.", "The remaining notes are on the crystal's structure and ground state.", "The magnetic order is undecided, since the lowest states are too close to rank with confidence."]}, "run_times": {"this_property": ["r²SCAN single point with band energies, 6 runs (12 atoms, 640 k-points, spin-polarised): from 35 s (bands at 114 k-points) to 71 s (bands at 320 k-points) on 16 vCPUs (AMD EPYC), summing to 5.5 min.", "BoltzTraP2, band interpolation and Boltzmann transport, 3 runs (12 atoms, 15 bands): from 5 s (114 irreducible k-points) to 6 s (784 irreducible k-points) on 4 vCPUs (Intel Xeon), summing to 17 s.", "Together these used 90 vCPU-minutes."]}}